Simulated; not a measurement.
{"property": "capture of carriers at a defect's level", "host": "β-Si₃N₄", "formula": "Si3N4", "space_group": "P6_3/m", "defect": "O on a site of N next to O on a site of N", "symbol": "O_N–O_N", "level": "(+2/+1)", "lies_on": "site 1 of N's 2 kinds (3 Si at a mean 1.73 Å in the crystal) and site 2 of N's 2 kinds (3 Si at a mean 1.74 Å in the crystal)", "method": "Every value is calculated by DFT, and not measured, in our plane-wave PAW DFT code. Each is under its method's name: the screened hybrid HSE06; DD-r²SCAN, which is r²SCAN with a share of 1/ε∞ = 0.248 of unscreened exact exchange; the middle-range hybrid HISS; or plain r²SCAN, whose gap is too narrow. The cell has 168 sites, on r²SCAN's lattice, with one mean-value k-point and smooth cutoffs centred on 510 eV (HSE06 and HISS) and 540 eV (DD-r²SCAN and r²SCAN). Each charge's start came from a search of many sites, shapes and spins in r²SCAN and HSE06, on an earlier build. HSE06 relaxed those starts. To find two states that a downhill path joins, one charge's structure is then given the other charge and relaxed. Each method relaxed both states at those spins, and followed each along the line through the minima, with closed shells kept unpolarised. Lower electronic states were searched for at both minima's structures, and not at the other points. The points take a looser SCF tolerance than the default, which moved a test's energy by under 0.2 meV. Where the carrier leaves its orbital on the defect, the difference of the two curves is extended as a straight line. Levels have Kumagai and Oba's correction (Phys. Rev. B 89, 195205), and count from that method's own band edges. The ions beyond the cell are added, as a second vibration that a point charge displaces, to the relaxation energies, Huang–Rhys factors, light, barriers and cross-sections. Cross-sections follow Alkauskas, Yan and Van de Walle (Phys. Rev. B 90, 075202), on each method's anharmonic curves. All take HSE06's electron–phonon coupling with the bands within 26 meV of the edge, uncorrected for the cell's charge, and a point charge's Sommerfeld factor at HSE06's harmonic mean mass. That analysis is by our own code. There is no spin–orbit coupling, dispersion term, vibrational entropy or narrowing of the gap by vibrations.", "lab_check": {"result": "This kind missed most of the marks that were set before it was compared with measurements. Only its levels passed. The figures are HSE06's, mostly for Si, Ge and GaN, and no gate oxide or silicon nitride was checked.", "levels": "Passed in HSE06 and DD-r²SCAN, and missed in the other two. 55 of 57 were found, and missed by 0.13 eV on average (10% of the gap), and by up to 0.67. DD-r²SCAN's missed by 0.13, HISS's by 0.18 and r²SCAN's by 0.28. Differences within a host missed by 0.14 eV, which is 90% of their mean size, though those over 0.2 eV had the right sign in 93% of pairs. The only three in oxides (Ga₂O₃ and ZnO) were all about 0.4 eV too shallow (34 to 71% of their depth). HSE06's gaps of GaN and AlN are 8% too narrow, and the other hybrids' 5 to 16% too wide. Oxides' gaps may be further off.", "relaxation_energies": "Missed. 20 were too large by 0.17 eV on average (53% of the measured mean), as an offset and not a factor, and the other hybrids' were larger still. In GaN about 0.07 eV of that comes from how the measured ones are defined. Changes within a host were good to 28%, and those over 0.1 eV had the right sign in 96% of pairs. Ten phonon energies were 37% too low, largely as they leave out the ions beyond the cell.", "light": "Missed. All 16 energies were too low, by 0.45 eV on average (17%; DD-r²SCAN's missed by 12% and HISS's by 11%) and by up to 1.3 in ZnO, though changes over 0.2 eV within a host all had the right sign. Ten widths in GaN were within 11% on average, but their order was unreliable.", "cross_sections": "Missed badly. 30 of 44 got a value. The 16 that release under three times their relaxation energy were off by a median factor of 10, and by up to 10⁵. The other 14 were off by a median factor of about 6,000, and by up to 10¹⁰ or more, nearly all too low, as were all 7 at attractive centres.", "barriers": "Missed. The cross-sections' own had a value for only 11, which missed by 0.02 eV on average, or as much as their size. Of the 16 classical barriers on the curves, 8 were under 0.1 eV, and the rest were 0.12 to 2.3 eV. So a high barrier or a small cross-section here doesn't show that the real capture is slow."}, "known_error": "A random sample, of 69 levels of 25 defects, was repeated in HSE06 in a cell about twice as large, at one k-point. In gaps over 2 eV the levels moved by 0.3% of the gap on average, the relaxation energies by 1.5% of their mean and the barriers by 5% of theirs. In narrower gaps those were 1.3%, 7% and 27%, the last mostly in a few cases. Cross-sections typically moved under twofold, but at worst by over 10⁵ (in Ge). By the later, fuller set of those repeats, about one in nine distances between the minima, and one in seven Huang–Rhys factors, moved by 10% or more. Searching 26 crossings in all coordinates changed their barriers by about 20% of their mean, and lowered 5 by over 0.1 eV. In a small cell, VASP's HSE06 repeated 172 sums of the two relaxation energies to 0.3% of their mean in the wider gaps, and to 0.5% in the narrower. In one more it ended in another electronic state, and was 55% higher. A barrier that rests on an extended curve is rough. Searching 61 defects again, with three times the random moves, found a lower state at 7 of their 183 stable charges (4%).", "definitions": "Q is the mass-weighted distance along the straight line from the higher charge's minimum (x = 0) to the lower's (x = 1). A charge's relaxation energy is its energy at the other's structure above its own minimum. Its phonon energy is from the cell's curvature along Q about that minimum, and its Huang–Rhys factor counts the phonons in its relaxation. A barrier on the curves is the least classical energy at which the two states meet, with the carrier at its band's edge. Tunnelling or a crossing off the line can make a real activation energy far lower, and a repulsive centre's field adds to it. Marcus's is (released − λ)²/4λ, for the mean relaxation energy λ, where the two are within twofold. A capture is inverted if it releases more than the final charge's relaxation energy. Light's energies are vertical ones, between the level and that band's edge. They're given where they lie in the gap and both charges keep the carrier on the defect, and don't show that it glows. A width is at half height, for a Gaussian. It takes one vibration along the line for all those in the cell, and so is narrower than they would give wherever soft and stiff ones both take part. A cross-section is for direct capture by many phonons alone, into one final structure, and is the coefficient over √(3kT/m), with the density-of-states mass. It leaves out capture through excited or hydrogen-like states, other vibrations, Auger capture and light, so a real one can be far larger. The carrier is taken to be in its band, though many oxides trap holes by themselves. A host's atom between the sites, with an empty site beside it, has sometimes just swung aside by about 1 Å, with its bonds whole. A small v is a vacancy.", "notes_with_values_in_HSE06_unless_they_name_another_method": ["Some of these results are doubtful; see the notes after them."], "band_gap_eV": {"HSE06": 5.77, "DD-r²SCAN": 6.95, "HISS": 6.62, "r²SCAN": 4.99}, "level_above_valence_band_eV": {"HSE06": 3.27, "DD-r²SCAN": 3.75, "HISS": 3.82, "r²SCAN": 2.57}, "distance_between_the_minima_u½Å": {"HSE06": 6.71, "DD-r²SCAN": 6.61, "HISS": 6.57, "r²SCAN": 6.67}, "longest_move_of_an_atom_Å": {"HSE06": 1.2, "DD-r²SCAN": 1.18, "HISS": 1.17, "r²SCAN": 1.2}, "part_of_each_relaxation_energy_from_ions_beyond_the_cell_eV": 0.21, "states": [{"charge": 2, "net_spin_μB": 0, "structure_in_HSE06": "One O lies on a 3-fold site of N, with 3 Si at 1.74 to 1.83 Å. One O lies on a 3-fold site of N, with 3 Si at 1.74 to 1.88 Å. Those two atoms are 2.78 Å apart.", "relaxation_energy_eV": {"HSE06": 3.09, "DD-r²SCAN": 3.16, "HISS": 3.28, "r²SCAN": 2.96}, "phonon_energy_meV": {"HSE06": 69, "DD-r²SCAN": 70, "HISS": 70, "r²SCAN": 68}, "Huang_Rhys_factor": {"HSE06": 43.0, "DD-r²SCAN": 44.0, "HISS": 45.0, "r²SCAN": 42.0}}, {"charge": 1, "net_spin_μB": 1, "structure_in_HSE06": "One Si lies between the sites, with 2 N at 1.71 to 1.72 Å and 1 O at 1.84 Å. One O lies on a 3-fold site of N, with 2 Si at 1.64 Å. One O lies on a 3-fold site of N, with 3 Si at 1.77 to 1.84 Å. A 4-fold site of Si is empty, 1.24 Å from the Si, 1.93 Å from the O and 1.82 Å from the O.", "relaxation_energy_eV": {"HSE06": 1.68, "DD-r²SCAN": 2.0, "HISS": 1.97, "r²SCAN": 1.73}, "phonon_energy_meV": {"HSE06": 39, "DD-r²SCAN": 39, "HISS": 40, "r²SCAN": 39}, "Huang_Rhys_factor": {"HSE06": 40.0, "DD-r²SCAN": 47.0, "HISS": 46.0, "r²SCAN": 41.0}}], "electron_capture": {"reaction": "O_N–O_N(+2) + e⁻ → O_N–O_N(+1)", "centre": "attractive", "energy_released_eV": {"HSE06": 2.5, "DD-r²SCAN": 3.2, "HISS": 2.8, "r²SCAN": 2.42}, "barrier_on_the_curves_eV": {"HSE06": "not found, as the level stops moving", "DD-r²SCAN": "not found, as the level stops moving", "HISS": "not found, as the level stops moving", "r²SCAN": "not found, as the level stops moving"}, "Marcus's_barrier_eV": {"HSE06": 0.0, "DD-r²SCAN": 0.04, "HISS": 0.0, "r²SCAN": 0.0}, "emitted_light_eV": {"HSE06": 0.82, "DD-r²SCAN": 1.21, "HISS": 0.84, "r²SCAN": 0.69}, "absorbed_light_that_frees_the_carrier_eV": {"HSE06": 5.59, "DD-r²SCAN": 6.37, "HISS": 6.08}, "no_cross_section": "The curves give none."}, "hole_capture": {"reaction": "O_N–O_N(+1) + h⁺ → O_N–O_N(+2)", "centre": "repulsive", "energy_released_eV": {"HSE06": 3.27, "DD-r²SCAN": 3.75, "HISS": 3.82, "r²SCAN": 2.57}, "barrier_on_the_curves_eV": {"HSE06": 0.01, "r²SCAN": 0.06}, "Marcus's_barrier_eV": {"HSE06": 0.08, "DD-r²SCAN": 0.13, "HISS": 0.14, "r²SCAN": 0.01}, "emitted_light_eV": {"HSE06": 0.18, "DD-r²SCAN": 0.58, "HISS": 0.54}, "absorbed_light_that_frees_the_carrier_eV": {"HSE06": 4.94, "DD-r²SCAN": 5.75, "HISS": 5.79, "r²SCAN": 4.3}, "direct_multiphonon_cross_section_at_300_K_cm²": {"HSE06": 3.4e-19, "DD-r²SCAN": 3.2e-20, "HISS": 4.9e-20, "r²SCAN": 1.2e-19}, "its_range_among_the_hybrids_in_decades": 1.0, "in_HSE06": {"coupling_eV_per_u½Å": 0.005, "coupling_taken_at": "O_N–O_N(+2)", "Sommerfeld_factor_at_300_K": 0.00019, "coefficient_at_300_K_cm³_per_s": 4e-12, "cross_section_cm²": {"150 K": 2.5e-20, "450 K": 1.1e-18}, "its_activation_energy_near_300_K_eV": 0.08}}, "agreement_between_methods": {"the_level_lies": {"in the gap's upper half": "HSE06, DD-r²SCAN, HISS and r²SCAN"}, "the_electron's_capture_is": {"inverted": "HSE06, DD-r²SCAN, HISS and r²SCAN"}, "the_hole's_capture_is": {"inverted": "HSE06, DD-r²SCAN and HISS", "not inverted": "r²SCAN"}, "range_of_λ_among_the_hybrids_as_percent_of_its_mean": 10}, "atoms_in_HSE06": {"orbital_that_takes_the_carrier": "By Löwdin's projections at x = 0.5 and one k-point, which can make like atoms differ, it has 57% on Si1 (mostly p), 8% on N1 (mostly p), 7% on O2 (mostly s) and 5% on N3 (mostly p), and 2% on the half of the atoms that is furthest from the defect.", "bonds_and_near_distances_that_change_most_Å_from_+2_to_+1": ["Si1–O1 1.744 → 3.167", "Si4–O1 1.833 → 1.643", "Si3–O1 1.820 → 1.642", "Si1–O2 1.740 → 1.839", "Si5–O2 1.876 → 1.794", "Si2–O2 1.808 → 1.773"], "columns": "atom | place at x = 0, in Å from the defect's middle | move to x = 1, in Å | moments at x = 0 and 1, in μB | Bader charges likewise", "nearest_atoms": ["O1 | -0.69 0.97 -0.71 | -0.18 0.14 -0.01 | 0.00 0.00 | -1.72 -1.69", "O2 | 0.69 -0.97 0.71 | 0.13 -0.10 0.05 | 0.00 0.05 | -1.71 -1.72", "Si1 | 0.72 -0.05 -0.77 | 1.04 -0.61 0.00 | 0.00 0.53 | 3.22 2.38", "Si2 | 0.68 -0.01 2.24 | 0.01 -0.02 -0.05 | 0.00 0.01 | 3.20 3.20", "Si3 | -2.37 0.28 -0.73 | 0.06 0.06 0.00 | 0.00 0.00 | 3.20 3.23", "Si4 | -0.48 2.79 -0.73 | -0.05 -0.07 0.00 | 0.00 0.00 | 3.19 3.23", "Si5 | 0.90 -2.84 0.72 | -0.03 -0.03 0.04 | 0.00 0.02 | 3.19 3.20", "N1 | 2.06 0.96 -0.71 | 0.05 0.05 -0.01 | 0.00 0.10 | -2.38 -2.38", "N2 | 1.75 -3.13 -0.72 | -0.05 -0.04 0.01 | 0.00 0.08 | -2.38 -2.37", "N3 | 0.68 -1.00 -2.17 | 0.17 -0.07 -0.01 | 0.00 0.05 | -2.38 -2.37"]}, "curves_in_HSE06": {"columns": "x | Q in u½Å | the cell's energy in eV above its own minimum, of O_N–O_N(+2) | of O_N–O_N(+1). Brackets mark a point that the curve leaves out, as one charge's electrons are changing their state there or before it, and a dash one that wasn't obtained.", "points": ["-0.26 | -1.72 | 2.671 | 4.283", "-0.20 | -1.37 | 1.455 | 3.055", "-0.15 | -0.98 | 0.635 | 2.206", "-0.10 | -0.68 | 0.265 | 1.808", "0.00 | 0.00 | 0.000 | 1.472", "0.10 | 0.67 | 0.156 | 1.534", "0.20 | 1.34 | 0.493 | 1.728", "0.30 | 2.01 | 0.879 | 1.836", "0.40 | 2.68 | 1.241 | 1.713", "0.50 | 3.36 | 1.546 | 1.415", "0.60 | 4.03 | 1.796 | 1.034", "0.70 | 4.70 | 2.015 | 0.644", "0.80 | 5.37 | 2.243 | 0.309", "0.90 | 6.04 | 2.521 | 0.082", "1.00 | 6.71 | 2.881 | 0.000", "1.13 | 7.60 | 3.515 | 0.152", "1.26 | 8.47 | 4.320 | 0.597", "1.40 | 9.42 | 5.359 | 1.380", "1.56 | 10.49 | 6.675 | 2.560"]}, "host_crystal": {"primitive_cell_Å": ["0.0000 0.0000 -2.9061", "3.8027 -6.5865 0.0000", "-7.6055 0.0000 0.0000"], "supercell_matrix": [[0, 2, 1], [0, 1, -1], [-4, -1, 0]], "nearest_image_Å": 13.2, "means_over_directions_in_r²SCAN": {"optical_permittivity": 4.02, "static_permittivity": 7.75, "mean_longitudinal_optical_phonon_meV": 130}, "masses_of_one_band_and_valley_in_HSE06": {"electron": {"density_of_states": 0.71, "harmonic_mean": 0.47}, "hole": {"density_of_states": 1.0, "harmonic_mean": 0.96}}}, "notes_on_the_results": {"notes_with_values_in_HSE06_unless_they_name_another_method": ["This O_N–O_N(+2) lies 0.54 eV above the lowest that was found at that charge, which lies on site 1 of N's 2 kinds (3 Si at a mean 1.73 Å in the crystal) and site 1 of N's 2 kinds (3 Si at a mean 1.73 Å in the crystal). The level between the two charges' lowest states, which needs a change of site, is at 3.81 eV from the valence band's edge.", "O_N–O_N(+1) is never the lowest charge (a negative U), by at least 0.75 eV: +2 and 0 are equal at 3.06 eV from the valence band's edge, though their lowest states and its own aren't all on one kind of site.", "In the search for starts this pair at +2 and +1 lay above its separated parts at every Fermi level, so there it isn't bound, and would last only while they can't move.", "In HSE06, DD-r²SCAN, HISS and r²SCAN the level stops moving along the line before it reaches the conduction band. An excited state, which an extended curve may follow, or other motions could still take it there, so this doesn't show that electrons are captured slowly.", "In HSE06, DD-r²SCAN, HISS and r²SCAN a curve has a hump between the minima, so the straight line is a poor path, and its barriers, phonon energies and cross-sections may be far off."]}, "run_times": ["HSE06 relaxation and search for lower electronic states in our DFT code, 4 runs (168 atoms): 17 to 39 s each on one H100.", "HSE06 in our DFT code: both charges' relaxations, the points of both curves, and the searches for lower electronic states (168 atoms): 176 s on one H100.", "HSE06 relaxation of the perfect supercell, and band edges in the primitive cell, in our DFT code (168 atoms): 12 s on one H200.", "HSE06 electron–phonon couplings with the band edges in our DFT code (168 atoms): 107 s on one H100.", "DD-r²SCAN in our DFT code: both charges' relaxations, the points of both curves, and the searches for lower electronic states (168 atoms): 219 s on one H100.", "DD-r²SCAN relaxation of the perfect supercell, and band edges in the primitive cell, in our DFT code (168 atoms): 16 s on one H200.", "HISS in our DFT code: both charges' relaxations, the points of both curves, and the searches for lower electronic states (168 atoms): 392 s on one H100.", "HISS relaxation of the perfect supercell, and band edges in the primitive cell, in our DFT code (168 atoms): 27 s on one H200.", "r²SCAN in our DFT code: both charges' relaxations, the points of both curves, and the searches for lower electronic states (168 atoms): 780 s on 32 vCPUs (AMD EPYC 9755).", "r²SCAN relaxation of the perfect supercell, and band edges in the primitive cell, in our DFT code (168 atoms): 9 s on 32 vCPUs (AMD EPYC)."]}